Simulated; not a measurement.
{"material": "amorphous Sc₀.₉Ba₀.₁O₁.₄₅ on 4H-SiC", "family": "amorphous insulators on GaN and silicon carbide", "design": {"channel": "4H-SiC", "host": "Sc", "guest": "Ba", "share": 0.1, "nitrogen": 0}, "what": "one periodic stack of amorphous Sc₀.₉Ba₀.₁O₁.₄₅ and 4H-SiC(0001), with two interfaces", "formula": "Ba4Sc36C120H24O70Si120", "method": "Quenched from the melt with the learned potential PET-MAD, and partly relaxed in r²SCAN with the channel's inner planes held. The barriers use this stack's line-up, HSE06 edges for the channel, and dielectric-dependent PBE0 edges for the vibrating glass. The channel is two mirrored halves, whose backs are capped with hydrogen and face each other across a gap.", "check_against_measurements": {"summary": "Barriers for holes were compared with 18 photoemission values from three groups, mostly of simple oxides on GaN. A change of insulator within one group's values was 0.63 eV off, against 1.03 eV for predicting no change, but among the metal oxides alone it was hardly better than predicting no change. Barriers for electrons failed the same check (1.6 eV off, no better than no change), and oxynitrides, the interface's own dipole and the other properties are unchecked.", "properties": {"barrier for holes": {"bar": "missed, with an error in a change of 0.63 eV, where 0.5 was allowed and predicting no change gives 1.03", "least_change_taken_as_resolved": "0.65 eV"}}, "failed": {"barrier for electrons": "an error in a change of 1.63 eV, against a bar of 0.50 and 1.60 for predicting no change"}}, "known_limit": "Against 12 measured cases on GaN and SiC, ten of this method's conduction edges were within about 0.8 eV, as often high as low. MgO's was about 3 eV too low, and that of an oxide of Al and Ti 1.5 eV too high. So a change in the barrier for electrons between insulators was no better than predicting none.", "caveats": ["By our own rule, a cell is partly crystallised if its cations' strongest Bragg peak is over half a perfect crystal's. Glassy ones have 0.15 to 0.4 of it, and some lie between.", "The hybrid's gaps of these glasses can miss those of real films by about 2 eV either way. Silica's is 9.9 eV against a measured 8.9 (Afanas'ev and Stesmans, 2000), and MgO's barriers on GaN are 2.3 eV for holes and 0.1 for electrons, against a measured 1.2 and 2.8 (Supardan and colleagues, 2019)."], "quench_ps": 13.8, "partly_crystallised": false, "strongest_bragg_peak_of_the_cations": 0.248, "barriers_ev": {"electrons": 0.66, "holes": 2.081}, "r2scan_gap_at_one_k_point_ev": 1.313, "largest_force_left_ev_angstrom": 0.091, "structure_from_learned_potential": {"lattice_angstrom": [[9.228, 5.328, 0.0], [-9.228, 5.328, 0.0], [0.0, 0.0, 46.228]], "sites_fractional": [["Si", 0.9958, 0.5009, 0.5918], ["Si", 0.165, 0.8351, 0.5848], ["Si", 0.9956, 0.0008, 0.5938], ["Si", 0.1648, 0.3427, 0.5959], ["Si", 0.3335, 0.6704, 0.5925], ["Si", 0.3323, 0.1722, 0.5958], ["Si", 0.501, 0.4994, 0.5931], ["Si", 0.6612, 0.8297, 0.593], ["Si", 0.5039, 0.0026, 0.5935], ["Si", 0.6647, 0.3333, 0.5935], ["Si", 0.8296, 0.6652, 0.5941], ["Si", 0.8357, 0.1687, 0.591], ["C", 0.1657, 0.6677, 0.5786], ["C", 0.3338, 0.0036, 0.5809], ["C", 0.1647, 0.1711, 0.5818], ["C", 0.3337, 0.5029, 0.5802], ["C", 0.498, 0.8351, 0.579], ["C", 0.4979, 0.3318, 0.5795], ["C", 0.6662, 0.6661, 0.5791], ["C", 0.8299, 0.9971, 0.5788], ["C", 0.666, 0.1683, 0.5791], ["C", 0.8301, 0.5006, 0.5793], ["C", 0.9972, 0.8336, 0.5795], ["C", 0.0018, 0.3384, 0.5786], ["Si", 0.1666, 0.6661, 0.5373], ["Si", 0.3344, 0.0018, 0.5382], ["Si", 0.1665, 0.1686, 0.5397], ["Si", 0.3334, 0.5001, 0.5389], ["Si", 0.5003, 0.8337, 0.5384], ["Si", 0.4995, 0.3331, 0.5388], ["Si", 0.6664, 0.6662, 0.5385], ["Si", 0.8326, 0.9992, 0.5384], ["Si", 0.6666, 0.167, 0.5384], ["Si", 0.8317, 0.4994, 0.5385], ["Si", 0.9984, 0.8332, 0.5378], ["Si", 0.0007, 0.3341, 0.5383], ["C", 0.1667, 0.5, 0.5248], ["C", 0.3333, 0.8333, 0.5248], ["C", 0.1667, 1.0, 0.5248], ["C", 0.3333, 0.3333, 0.5248], ["C", 0.5, 0.6667, 0.5248], ["C", 0.5, 0.1667, 0.5248], ["C", 0.6667, 0.5, 0.5248], ["C", 0.8333, 0.8333, 0.5248], ["C", 0.6667, 1.0, 0.5248], ["C", 0.8333, 0.3333, 0.5248], ["C", 0.0, 0.6667, 0.5248], ["C", 0.0, 0.1667, 0.5248], ["Si", 0.1667, 0.5, 0.4839], ["Si", 0.3333, 0.8333, 0.4839], ["Si", 0.1667, 1.0, 0.4839], ["Si", 0.3333, 0.3333, 0.4839], ["Si", 0.5, 0.6667, 0.4839], ["Si", 0.5, 0.1667, 0.4839], ["Si", 0.6667, 0.5, 0.4839], ["Si", 0.8333, 0.8333, 0.4839], ["Si", 0.6667, 1.0, 0.4839], ["Si", 0.8333, 0.3333, 0.4839], ["Si", 0.0, 0.6667, 0.4839], ["Si", 0.0, 0.1667, 0.4839], ["C", 0.1667, 0.6667, 0.4702], ["C", 0.3333, 0.0, 0.4702], ["C", 0.1667, 0.1667, 0.4702], ["C", 0.3333, 0.5, 0.4702], ["C", 0.5, 0.8333, 0.4702], ["C", 0.5, 0.3333, 0.4702], ["C", 0.6667, 0.6667, 0.4702], ["C", 0.8333, 0.0, 0.4702], ["C", 0.6667, 0.1667, 0.4702], ["C", 0.8333, 0.5, 0.4702], ["C", 0.0, 0.8333, 0.4702], ["C", 0.0, 0.3333, 0.4702], ["Si", 0.1667, 0.6667, 0.4294], ["Si", 0.3333, 0.0, 0.4294], ["Si", 0.1667, 0.1667, 0.4294], ["Si", 0.3333, 0.5, 0.4294], ["Si", 0.5, 0.8333, 0.4294], ["Si", 0.5, 0.3333, 0.4294], ["Si", 0.6667, 0.6667, 0.4294], ["Si", 0.8333, 0.0, 0.4294], ["Si", 0.6667, 0.1667, 0.4294], ["Si", 0.8333, 0.5, 0.4294], ["Si", 0.0, 0.8333, 0.4294], ["Si", 0.0, 0.3333, 0.4294], ["C", 1.0, 0.5, 0.4159], ["C", 0.1667, 0.8333, 0.4159], ["C", 0.0, 0.0, 0.4159], ["C", 0.1667, 0.3333, 0.4159], ["C", 0.3333, 0.6667, 0.4159], ["C", 0.3333, 0.1667, 0.4159], ["C", 0.5, 0.5, 0.4159], ["C", 0.6667, 0.8333, 0.4159], ["C", 0.5, 1.0, 0.4159], ["C", 0.6667, 0.3333, 0.4159], ["C", 0.8333, 0.6667, 0.4159], ["C", 0.8333, 0.1667, 0.4159], ["Si", 1.0, 0.5, 0.3749], ["Si", 0.1667, 0.8333, 0.3749], ["Si", 0.0, 0.0, 0.3749], ["Si", 0.1667, 0.3333, 0.3749], ["Si", 0.3333, 0.6667, 0.3749], ["Si", 0.3333, 0.1667, 0.3749], ["Si", 0.5, 0.5, 0.3749], ["Si", 0.6667, 0.8333, 0.3749], ["Si", 0.5, 1.0, 0.3749], ["Si", 0.6667, 0.3333, 0.3749], ["Si", 0.8333, 0.6667, 0.3749], ["Si", 0.8333, 0.1667, 0.3749], ["C", 0.1667, 0.6667, 0.3613], ["C", 0.3333, 0.0, 0.3613], ["C", 0.1667, 0.1667, 0.3613], ["C", 0.3333, 0.5, 0.3613], ["C", 0.5, 0.8333, 0.3613], ["C", 0.5, 0.3333, 0.3613], ["C", 0.6667, 0.6667, 0.3613], ["C", 0.8333, 0.0, 0.3613], ["C", 0.6667, 0.1667, 0.3613], ["C", 0.8333, 0.5, 0.3613], ["C", 0.0, 0.8333, 0.3613], ["C", 0.0, 0.3333, 0.3613], ["H", 0.1667, 0.6667, 0.3382], ["H", 0.3333, 0.0, 0.3382], ["H", 0.1667, 0.1667, 0.3382], ["H", 0.3333, 0.5, 0.3382], ["H", 0.5, 0.8333, 0.3382], ["H", 0.5, 0.3333, 0.3382], ["H", 0.6667, 0.6667, 0.3382], ["H", 0.8333, 0.0, 0.3382], ["H", 0.6667, 0.1667, 0.3382], ["H", 0.8333, 0.5, 0.3382], ["H", 0.0, 0.8333, 0.3382], ["H", 0.0, 0.3333, 0.3382], ["Si", 0.0, 0.5073, 0.0001], ["Si", 0.1663, 0.8384, 0.9981], ["Si", 0.0043, 0.0079, 0.0002], ["Si", 0.1681, 0.3384, 0.9997], ["Si", 0.334, 0.6709, 0.999], ["Si", 0.3328, 0.1711, 0.0004], ["Si", 0.5016, 0.4987, 0.001], ["Si", 0.668, 0.8368, 0.9994], ["Si", 0.5009, 0.0138, 0.9963], ["Si", 0.6734, 0.3432, 0.0009], ["Si", 0.8355, 0.675, 0.0005], ["Si", 0.8359, 0.1737, 0.9982], ["C", 0.1688, 0.672, 0.0128], ["C", 0.3337, 0.0043, 0.0127], ["C", 0.1685, 0.173, 0.014], ["C", 0.3354, 0.5044, 0.0132], ["C", 0.5013, 0.842, 0.0111], ["C", 0.5019, 0.3342, 0.0142], ["C", 0.6662, 0.67, 0.0139], ["C", 0.8342, 0.0046, 0.0125], ["C", 0.6688, 0.1722, 0.0124], ["C", 0.8361, 0.5085, 0.0144], ["C", 0.0021, 0.84, 0.0136], ["C", 0.0016, 0.3391, 0.0132], ["Si", 0.1672, 0.6677, 0.054], ["Si", 0.3336, 0.0004, 0.0538], ["Si", 0.1669, 0.1676, 0.0546], ["Si", 0.3334, 0.5009, 0.0543], ["Si", 0.5001, 0.8355, 0.0534], ["Si", 0.5003, 0.3331, 0.0548], ["Si", 0.6666, 0.6674, 0.0545], ["Si", 0.8333, 0.0007, 0.0539], ["Si", 0.6667, 0.167, 0.0538], ["Si", 0.8339, 0.5014, 0.0548], ["Si", 0.0007, 0.8345, 0.0543], ["Si", 0.0002, 0.3342, 0.0541], ["C", 0.1667, 0.5, 0.068], ["C", 0.3333, 0.8333, 0.068], ["C", 0.1667, 1.0, 0.068], ["C", 0.3333, 0.3333, 0.068], ["C", 0.5, 0.6667, 0.068], ["C", 0.5, 0.1667, 0.068], ["C", 0.6667, 0.5, 0.068], ["C", 0.8333, 0.8333, 0.068], ["C", 0.6667, 1.0, 0.068], ["C", 0.8333, 0.3333, 0.068], ["C", 0.0, 0.6667, 0.068], ["C", 0.0, 0.1667, 0.068], ["Si", 0.1667, 0.5, 0.1089], ["Si", 0.3333, 0.8333, 0.1089], ["Si", 0.1667, 1.0, 0.1089], ["Si", 0.3333, 0.3333, 0.1089], ["Si", 0.5, 0.6667, 0.1089], ["Si", 0.5, 0.1667, 0.1089], ["Si", 0.6667, 0.5, 0.1089], ["Si", 0.8333, 0.8333, 0.1089], ["Si", 0.6667, 1.0, 0.1089], ["Si", 0.8333, 0.3333, 0.1089], ["Si", 0.0, 0.6667, 0.1089], ["Si", 0.0, 0.1667, 0.1089], ["C", 0.1667, 0.6667, 0.1226], ["C", 0.3333, 0.0, 0.1226], ["C", 0.1667, 0.1667, 0.1226], ["C", 0.3333, 0.5, 0.1226], ["C", 0.5, 0.8333, 0.1226], ["C", 0.5, 0.3333, 0.1226], ["C", 0.6667, 0.6667, 0.1226], ["C", 0.8333, 0.0, 0.1226], ["C", 0.6667, 0.1667, 0.1226], ["C", 0.8333, 0.5, 0.1226], ["C", 0.0, 0.8333, 0.1226], ["C", 0.0, 0.3333, 0.1226], ["Si", 0.1667, 0.6667, 0.1634], ["Si", 0.3333, 0.0, 0.1634], ["Si", 0.1667, 0.1667, 0.1634], ["Si", 0.3333, 0.5, 0.1634], ["Si", 0.5, 0.8333, 0.1634], ["Si", 0.5, 0.3333, 0.1634], ["Si", 0.6667, 0.6667, 0.1634], ["Si", 0.8333, 0.0, 0.1634], ["Si", 0.6667, 0.1667, 0.1634], ["Si", 0.8333, 0.5, 0.1634], ["Si", 0.0, 0.8333, 0.1634], ["Si", 0.0, 0.3333, 0.1634], ["C", 1.0, 0.5, 0.1769], ["C", 0.1667, 0.8333, 0.1769], ["C", 0.0, 0.0, 0.1769], ["C", 0.1667, 0.3333, 0.1769], ["C", 0.3333, 0.6667, 0.1769], ["C", 0.3333, 0.1667, 0.1769], ["C", 0.5, 0.5, 0.1769], ["C", 0.6667, 0.8333, 0.1769], ["C", 0.5, 1.0, 0.1769], ["C", 0.6667, 0.3333, 0.1769], ["C", 0.8333, 0.6667, 0.1769], ["C", 0.8333, 0.1667, 0.1769], ["Si", 1.0, 0.5, 0.2179], ["Si", 0.1667, 0.8333, 0.2179], ["Si", 0.0, 0.0, 0.2179], ["Si", 0.1667, 0.3333, 0.2179], ["Si", 0.3333, 0.6667, 0.2179], ["Si", 0.3333, 0.1667, 0.2179], ["Si", 0.5, 0.5, 0.2179], ["Si", 0.6667, 0.8333, 0.2179], ["Si", 0.5, 1.0, 0.2179], ["Si", 0.6667, 0.3333, 0.2179], ["Si", 0.8333, 0.6667, 0.2179], ["Si", 0.8333, 0.1667, 0.2179], ["C", 0.1667, 0.6667, 0.2315], ["C", 0.3333, 0.0, 0.2315], ["C", 0.1667, 0.1667, 0.2315], ["C", 0.3333, 0.5, 0.2315], ["C", 0.5, 0.8333, 0.2315], ["C", 0.5, 0.3333, 0.2315], ["C", 0.6667, 0.6667, 0.2315], ["C", 0.8333, 0.0, 0.2315], ["C", 0.6667, 0.1667, 0.2315], ["C", 0.8333, 0.5, 0.2315], ["C", 0.0, 0.8333, 0.2315], ["C", 0.0, 0.3333, 0.2315], ["H", 0.1667, 0.6667, 0.2547], ["H", 0.3333, 0.0, 0.2547], ["H", 0.1667, 0.1667, 0.2547], ["H", 0.3333, 0.5, 0.2547], ["H", 0.5, 0.8333, 0.2547], ["H", 0.5, 0.3333, 0.2547], ["H", 0.6667, 0.6667, 0.2547], ["H", 0.8333, 0.0, 0.2547], ["H", 0.6667, 0.1667, 0.2547], ["H", 0.8333, 0.5, 0.2547], ["H", 0.0, 0.8333, 0.2547], ["H", 0.0, 0.3333, 0.2547], ["Sc", 0.564, 0.2285, 0.8239], ["O", 0.833, 0.6692, 0.6293], ["O", 0.4419, 0.3048, 0.8479], ["O", 0.9228, 0.8182, 0.688], ["O", 0.7711, 0.947, 0.9058], ["Sc", 0.0157, 0.1684, 0.7584], ["Sc", 0.5239, 0.6459, 0.8199], ["O", 0.9884, 0.5082, 0.9648], ["O", 0.6845, 0.6371, 0.7974], ["O", 0.8627, 0.9737, 0.7863], ["O", 0.1751, 0.2534, 0.7291], ["O", 0.1439, 0.1047, 0.7875], ["Sc", 0.9892, 0.9815, 0.8194], ["O", 0.2213, 0.9265, 0.7403], ["O", 0.9973, 0.3139, 0.7804], ["Sc", 0.2999, 0.2759, 0.8133], ["Sc", 0.6883, 0.9405, 0.7101], ["O", 0.6299, 0.5956, 0.8547], ["O", 0.5022, 0.6027, 0.9041], ["O", 0.8201, 0.024, 0.6754], ["O", 0.5232, 0.7898, 0.8524], ["O", 0.5043, 0.4919, 0.6283], ["Sc", 0.1725, 0.1744, 0.9355], ["Sc", 0.06, 0.7755, 0.7067], ["O", 0.5487, 0.9831, 0.6849], ["Sc", 0.4612, 0.6024, 0.6594], ["O", 0.6269, 0.7369, 0.6838], ["O", 0.2572, 0.8905, 0.6835], ["O", 0.3424, 0.6679, 0.9629], ["O", 0.3223, 0.6756, 0.6281], ["O", 0.3193, 0.6464, 0.6803], ["Sc", 0.5113, 0.2328, 0.941], ["Sc", 0.5193, 0.4322, 0.8863], ["Sc", 0.7182, 0.1269, 0.6568], ["O", 0.4644, 0.2079, 0.7023], ["Sc", 0.3828, 0.3284, 0.7194], ["O", 0.0219, 0.5943, 0.6838], ["Sc", 0.8117, 0.8426, 0.655], ["O", 0.8267, 0.7084, 0.911], ["O", 0.85, 0.1741, 0.6251], ["Ba", 0.3006, 0.824, 0.9261], ["O", 0.1847, 0.8761, 0.8694], ["Ba", 0.7839, 0.3547, 0.7264], ["O", 0.36, 0.22, 0.9068], ["O", 0.8686, 0.8927, 0.8562], ["Ba", 0.3884, 0.6323, 0.7519], ["O", 0.7673, 0.4004, 0.8285], ["O", 0.5306, 0.5082, 0.7351], ["Sc", 0.3849, 0.8499, 0.66], ["Ba", 0.109, 0.1572, 0.6701], ["Sc", 0.7865, 0.6014, 0.8298], ["O", 0.497, 0.043, 0.9607], ["Sc", 0.9202, 0.441, 0.8694], ["O", 0.6595, 0.1102, 0.8053], ["Sc", 0.7085, 0.6462, 0.7116], ["O", 0.954, 0.4713, 0.9107], ["O", 0.9007, 0.2386, 0.8565], ["O", 0.6821, 0.3617, 0.9653], ["O", 0.3422, 0.1803, 0.6309], ["Sc", 0.4989, 0.6401, 0.9455], ["O", 0.7028, 0.806, 0.7409], ["Sc", 0.824, 0.7699, 0.7694], ["Sc", 0.8407, 0.5042, 0.6568], ["Sc", 0.302, 0.1027, 0.8688], ["O", 0.8454, 0.1864, 0.9631], ["Sc", 0.5026, 0.3291, 0.6584], ["O", 0.6417, 0.808, 0.6279], ["Sc", 0.6601, 0.7757, 0.8797], ["O", 0.1635, 0.8381, 0.9634], ["O", 0.5017, 0.4864, 0.9656], ["O", 0.6664, 0.3381, 0.6292], ["Sc", 0.2543, 0.9932, 0.7807], ["O", 0.6487, 0.3934, 0.9101], ["O", 0.4673, 0.0694, 0.8522], ["O", 0.1644, 0.3343, 0.9639], ["O", 0.9318, 0.639, 0.8609], ["O", 0.163, 0.3697, 0.6311], ["O", 0.2901, 0.8629, 0.8081], ["O", 0.9863, 0.7919, 0.8082], ["Sc", 0.1367, 0.5232, 0.6576], ["O", 0.3577, 0.4756, 0.8035], ["Sc", 0.8561, 0.8705, 0.9385], ["O", 0.0018, 0.5197, 0.6268], ["Sc", 0.9797, 0.8247, 0.8825], ["O", 0.5106, 0.0044, 0.6287], ["O", 0.0531, 0.0021, 0.9077], ["Sc", 0.9998, 0.3484, 0.9414], ["O", 0.4205, 0.1921, 0.7923], ["O", 0.9818, 0.9806, 0.6284], ["O", 0.3795, 0.3997, 0.679], ["O", 0.8366, 0.6845, 0.9651], ["Sc", 0.8266, 0.5314, 0.9361], ["Sc", 0.9068, 0.3162, 0.8162], ["O", 0.5262, 0.9453, 0.7408], ["Sc", 0.1198, 0.7332, 0.8339], ["O", 0.061, 0.5211, 0.8347], ["Sc", 0.4898, 0.9216, 0.8269], ["O", 0.8173, 0.3147, 0.6762], ["O", 0.0675, 0.2573, 0.9109], ["O", 0.1491, 0.1318, 0.8459], ["O", 0.6837, 0.4893, 0.6824], ["O", 0.3313, 0.1821, 0.9646], ["O", 0.0136, 0.0197, 0.9646], ["Sc", 0.6781, 0.9852, 0.7723], ["O", 0.8217, 0.11, 0.7378], ["Sc", 0.4057, 0.0048, 0.7148], ["Sc", 0.946, 0.104, 0.883], ["O", 0.5298, 0.8055, 0.7948], ["O", 0.6687, 0.8217, 0.9633], ["O", 0.8803, 0.6692, 0.7384]]}, "structure_after_r2scan": {"lattice_angstrom": [[9.228, 5.328, 0.0], [-9.228, 5.328, 0.0], [0.0, 0.0, 46.228]], "sites_fractional": [["Si", 0.9949, 0.4978, 0.5914], ["Si", 0.1645, 0.8325, 0.5852], ["Si", 0.9948, 0.9967, 0.594], ["Si", 0.1647, 0.3387, 0.5956], ["Si", 0.3327, 0.6682, 0.5926], ["Si", 0.3303, 0.1671, 0.5949], ["Si", 0.5002, 0.4984, 0.5926], ["Si", 0.663, 0.8299, 0.5936], ["Si", 0.5038, 0.9999, 0.594], ["Si", 0.6657, 0.3312, 0.5923], ["Si", 0.8292, 0.6611, 0.5942], ["Si", 0.8367, 0.1662, 0.5917], ["C", 0.1649, 0.6654, 0.5786], ["C", 0.334, 0.0007, 0.5806], ["C", 0.1635, 0.1676, 0.5817], ["C", 0.333, 0.5009, 0.5802], ["C", 0.4983, 0.8329, 0.5794], ["C", 0.4974, 0.3303, 0.5793], ["C", 0.6661, 0.6651, 0.5794], ["C", 0.8308, 0.9959, 0.5789], ["C", 0.6665, 0.1653, 0.5792], ["C", 0.8305, 0.4985, 0.5787], ["C", 0.9967, 0.8307, 0.5795], ["C", 0.0016, 0.3355, 0.5787], ["Si", 0.1664, 0.6659, 0.5373], ["Si", 0.3342, 0.0009, 0.5381], ["Si", 0.1659, 0.1678, 0.5396], ["Si", 0.3334, 0.4999, 0.5389], ["Si", 0.5005, 0.8333, 0.5386], ["Si", 0.4993, 0.3329, 0.5386], ["Si", 0.6665, 0.6661, 0.5387], ["Si", 0.8327, 0.999, 0.5386], ["Si", 0.6667, 0.1661, 0.5386], ["Si", 0.832, 0.4993, 0.5383], ["Si", 0.9984, 0.8326, 0.5378], ["Si", 0.0004, 0.3334, 0.5384], ["C", 0.1667, 0.5, 0.5248], ["C", 0.3333, 0.8333, 0.5248], ["C", 0.1667, 1.0, 0.5248], ["C", 0.3333, 0.3333, 0.5248], ["C", 0.5, 0.6667, 0.5248], ["C", 0.5, 0.1667, 0.5248], ["C", 0.6667, 0.5, 0.5248], ["C", 0.8333, 0.8333, 0.5248], ["C", 0.6667, 1.0, 0.5248], ["C", 0.8333, 0.3333, 0.5248], ["C", 0.0, 0.6667, 0.5248], ["C", 0.0, 0.1667, 0.5248], ["Si", 0.1667, 0.5, 0.4839], ["Si", 0.3333, 0.8333, 0.4839], ["Si", 0.1667, 1.0, 0.4839], ["Si", 0.3333, 0.3333, 0.4839], ["Si", 0.5, 0.6667, 0.4839], ["Si", 0.5, 0.1667, 0.4839], ["Si", 0.6667, 0.5, 0.4839], ["Si", 0.8333, 0.8333, 0.4839], ["Si", 0.6667, 1.0, 0.4839], ["Si", 0.8333, 0.3333, 0.4839], ["Si", 0.0, 0.6667, 0.4839], ["Si", 0.0, 0.1667, 0.4839], ["C", 0.1667, 0.6667, 0.4702], ["C", 0.3333, 0.0, 0.4702], ["C", 0.1667, 0.1667, 0.4702], ["C", 0.3333, 0.5, 0.4702], ["C", 0.5, 0.8333, 0.4702], ["C", 0.5, 0.3333, 0.4702], ["C", 0.6667, 0.6667, 0.4702], ["C", 0.8333, 0.0, 0.4702], ["C", 0.6667, 0.1667, 0.4702], ["C", 0.8333, 0.5, 0.4702], ["C", 0.0, 0.8333, 0.4702], ["C", 0.0, 0.3333, 0.4702], ["Si", 0.1667, 0.6667, 0.4294], ["Si", 0.3333, 0.0, 0.4294], ["Si", 0.1667, 0.1667, 0.4294], ["Si", 0.3333, 0.5, 0.4294], ["Si", 0.5, 0.8333, 0.4294], ["Si", 0.5, 0.3333, 0.4294], ["Si", 0.6667, 0.6667, 0.4294], ["Si", 0.8333, 0.0, 0.4294], ["Si", 0.6667, 0.1667, 0.4294], ["Si", 0.8333, 0.5, 0.4294], ["Si", 0.0, 0.8333, 0.4294], ["Si", 0.0, 0.3333, 0.4294], ["C", 1.0, 0.5, 0.4159], ["C", 0.1667, 0.8333, 0.4159], ["C", 0.0, 0.0, 0.4159], ["C", 0.1667, 0.3333, 0.4159], ["C", 0.3333, 0.6667, 0.4159], ["C", 0.3333, 0.1667, 0.4159], ["C", 0.5, 0.5, 0.4159], ["C", 0.6667, 0.8333, 0.4159], ["C", 0.5, 1.0, 0.4159], ["C", 0.6667, 0.3333, 0.4159], ["C", 0.8333, 0.6667, 0.4159], ["C", 0.8333, 0.1667, 0.4159], ["Si", 1.0, 0.5, 0.3749], ["Si", 0.1667, 0.8333, 0.3749], ["Si", 0.0, 0.0, 0.3749], ["Si", 0.1667, 0.3333, 0.3749], ["Si", 0.3333, 0.6667, 0.3749], ["Si", 0.3333, 0.1667, 0.3749], ["Si", 0.5, 0.5, 0.3749], ["Si", 0.6667, 0.8333, 0.3749], ["Si", 0.5, 1.0, 0.3749], ["Si", 0.6667, 0.3333, 0.3749], ["Si", 0.8333, 0.6667, 0.3749], ["Si", 0.8333, 0.1667, 0.3749], ["C", 0.1667, 0.6667, 0.3613], ["C", 0.3333, 0.0, 0.3613], ["C", 0.1667, 0.1667, 0.3613], ["C", 0.3333, 0.5, 0.3613], ["C", 0.5, 0.8333, 0.3613], ["C", 0.5, 0.3333, 0.3613], ["C", 0.6667, 0.6667, 0.3613], ["C", 0.8333, 0.0, 0.3613], ["C", 0.6667, 0.1667, 0.3613], ["C", 0.8333, 0.5, 0.3613], ["C", 0.0, 0.8333, 0.3613], ["C", 0.0, 0.3333, 0.3613], ["H", 0.1667, 0.6667, 0.3382], ["H", 0.3333, 0.0, 0.3382], ["H", 0.1667, 0.1667, 0.3382], ["H", 0.3333, 0.5, 0.3382], ["H", 0.5, 0.8333, 0.3382], ["H", 0.5, 0.3333, 0.3382], ["H", 0.6667, 0.6667, 0.3382], ["H", 0.8333, 0.0, 0.3382], ["H", 0.6667, 0.1667, 0.3382], ["H", 0.8333, 0.5, 0.3382], ["H", 0.0, 0.8333, 0.3382], ["H", 0.0, 0.3333, 0.3382], ["Si", 0.0003, 0.502, 0.0002], ["Si", 0.1659, 0.8359, 0.9988], ["Si", 0.0023, 0.0019, 0.0008], ["Si", 0.1685, 0.3327, 0.9999], ["Si", 0.3353, 0.6659, 0.9993], ["Si", 0.3342, 0.1671, 0.0006], ["Si", 0.5015, 0.497, 0.0015], ["Si", 0.6692, 0.8315, 0.9999], ["Si", 0.4996, 0.0043, 0.9976], ["Si", 0.6691, 0.3356, 0.0011], ["Si", 0.8342, 0.6672, 0.0012], ["Si", 0.8333, 0.1676, 0.999], ["C", 0.169, 0.6685, 0.0125], ["C", 0.3337, 0.0004, 0.0131], ["C", 0.1683, 0.1676, 0.0139], ["C", 0.3342, 0.4997, 0.0136], ["C", 0.5019, 0.836, 0.0116], ["C", 0.5011, 0.3317, 0.0144], ["C", 0.667, 0.6658, 0.0145], ["C", 0.8337, 0.0007, 0.0129], ["C", 0.667, 0.167, 0.0129], ["C", 0.8347, 0.5012, 0.0142], ["C", 0.0002, 0.8345, 0.0139], ["C", 0.0015, 0.3344, 0.0131], ["Si", 0.1673, 0.667, 0.0539], ["Si", 0.3335, 0.9998, 0.054], ["Si", 0.167, 0.1667, 0.0546], ["Si", 0.333, 0.4999, 0.0544], ["Si", 0.5003, 0.8343, 0.0536], ["Si", 0.5001, 0.3327, 0.0548], ["Si", 0.6668, 0.6666, 0.0548], ["Si", 0.833, 1.0, 0.0541], ["Si", 0.6664, 0.1662, 0.054], ["Si", 0.8335, 0.5001, 0.0547], ["Si", 0.0002, 0.8336, 0.0545], ["Si", 0.0003, 0.3335, 0.0541], ["C", 0.1667, 0.5, 0.068], ["C", 0.3333, 0.8333, 0.068], ["C", 0.1667, 1.0, 0.068], ["C", 0.3333, 0.3333, 0.068], ["C", 0.5, 0.6667, 0.068], ["C", 0.5, 0.1667, 0.068], ["C", 0.6667, 0.5, 0.068], ["C", 0.8333, 0.8333, 0.068], ["C", 0.6667, 1.0, 0.068], ["C", 0.8333, 0.3333, 0.068], ["C", 0.0, 0.6667, 0.068], ["C", 0.0, 0.1667, 0.068], ["Si", 0.1667, 0.5, 0.1089], ["Si", 0.3333, 0.8333, 0.1089], ["Si", 0.1667, 1.0, 0.1089], ["Si", 0.3333, 0.3333, 0.1089], ["Si", 0.5, 0.6667, 0.1089], ["Si", 0.5, 0.1667, 0.1089], ["Si", 0.6667, 0.5, 0.1089], ["Si", 0.8333, 0.8333, 0.1089], ["Si", 0.6667, 1.0, 0.1089], ["Si", 0.8333, 0.3333, 0.1089], ["Si", 0.0, 0.6667, 0.1089], ["Si", 0.0, 0.1667, 0.1089], ["C", 0.1667, 0.6667, 0.1226], ["C", 0.3333, 0.0, 0.1226], ["C", 0.1667, 0.1667, 0.1226], ["C", 0.3333, 0.5, 0.1226], ["C", 0.5, 0.8333, 0.1226], ["C", 0.5, 0.3333, 0.1226], ["C", 0.6667, 0.6667, 0.1226], ["C", 0.8333, 0.0, 0.1226], ["C", 0.6667, 0.1667, 0.1226], ["C", 0.8333, 0.5, 0.1226], ["C", 0.0, 0.8333, 0.1226], ["C", 0.0, 0.3333, 0.1226], ["Si", 0.1667, 0.6667, 0.1634], ["Si", 0.3333, 0.0, 0.1634], ["Si", 0.1667, 0.1667, 0.1634], ["Si", 0.3333, 0.5, 0.1634], ["Si", 0.5, 0.8333, 0.1634], ["Si", 0.5, 0.3333, 0.1634], ["Si", 0.6667, 0.6667, 0.1634], ["Si", 0.8333, 0.0, 0.1634], ["Si", 0.6667, 0.1667, 0.1634], ["Si", 0.8333, 0.5, 0.1634], ["Si", 0.0, 0.8333, 0.1634], ["Si", 0.0, 0.3333, 0.1634], ["C", 1.0, 0.5, 0.1769], ["C", 0.1667, 0.8333, 0.1769], ["C", 0.0, 0.0, 0.1769], ["C", 0.1667, 0.3333, 0.1769], ["C", 0.3333, 0.6667, 0.1769], ["C", 0.3333, 0.1667, 0.1769], ["C", 0.5, 0.5, 0.1769], ["C", 0.6667, 0.8333, 0.1769], ["C", 0.5, 1.0, 0.1769], ["C", 0.6667, 0.3333, 0.1769], ["C", 0.8333, 0.6667, 0.1769], ["C", 0.8333, 0.1667, 0.1769], ["Si", 1.0, 0.5, 0.2179], ["Si", 0.1667, 0.8333, 0.2179], ["Si", 0.0, 0.0, 0.2179], ["Si", 0.1667, 0.3333, 0.2179], ["Si", 0.3333, 0.6667, 0.2179], ["Si", 0.3333, 0.1667, 0.2179], ["Si", 0.5, 0.5, 0.2179], ["Si", 0.6667, 0.8333, 0.2179], ["Si", 0.5, 1.0, 0.2179], ["Si", 0.6667, 0.3333, 0.2179], ["Si", 0.8333, 0.6667, 0.2179], ["Si", 0.8333, 0.1667, 0.2179], ["C", 0.1667, 0.6667, 0.2315], ["C", 0.3333, 0.0, 0.2315], ["C", 0.1667, 0.1667, 0.2315], ["C", 0.3333, 0.5, 0.2315], ["C", 0.5, 0.8333, 0.2315], ["C", 0.5, 0.3333, 0.2315], ["C", 0.6667, 0.6667, 0.2315], ["C", 0.8333, 0.0, 0.2315], ["C", 0.6667, 0.1667, 0.2315], ["C", 0.8333, 0.5, 0.2315], ["C", 0.0, 0.8333, 0.2315], ["C", 0.0, 0.3333, 0.2315], ["H", 0.1667, 0.6667, 0.2547], ["H", 0.3333, 0.0, 0.2547], ["H", 0.1667, 0.1667, 0.2547], ["H", 0.3333, 0.5, 0.2547], ["H", 0.5, 0.8333, 0.2547], ["H", 0.5, 0.3333, 0.2547], ["H", 0.6667, 0.6667, 0.2547], ["H", 0.8333, 0.0, 0.2547], ["H", 0.6667, 0.1667, 0.2547], ["H", 0.8333, 0.5, 0.2547], ["H", 0.0, 0.8333, 0.2547], ["H", 0.0, 0.3333, 0.2547], ["Sc", 0.5596, 0.1758, 0.8248], ["O", 0.8286, 0.657, 0.6294], ["O", 0.4431, 0.2587, 0.8481], ["O", 0.9157, 0.7811, 0.6881], ["O", 0.7528, 0.8976, 0.9074], ["Sc", 0.0163, 0.1247, 0.7603], ["Sc", 0.5201, 0.5963, 0.8198], ["O", 0.9909, 0.4995, 0.9646], ["O", 0.6835, 0.5925, 0.7969], ["O", 0.8583, 0.9259, 0.7868], ["O", 0.1777, 0.2228, 0.7309], ["O", 0.1376, 0.0515, 0.7868], ["Sc", 0.9856, 0.939, 0.8197], ["O", 0.2101, 0.856, 0.743], ["O", 0.0122, 0.2508, 0.7898], ["Sc", 0.2966, 0.2223, 0.8128], ["Sc", 0.6885, 0.9101, 0.7115], ["O", 0.6295, 0.5525, 0.8544], ["O", 0.5054, 0.5609, 0.9049], ["O", 0.8239, 0.002, 0.6772], ["O", 0.5135, 0.7356, 0.8527], ["O", 0.5011, 0.489, 0.6282], ["Sc", 0.1678, 0.1474, 0.9363], ["Sc", 0.0561, 0.7398, 0.7071], ["O", 0.5481, 0.9572, 0.6866], ["Sc", 0.4531, 0.577, 0.6631], ["O", 0.6277, 0.713, 0.6841], ["O", 0.2552, 0.8692, 0.6848], ["O", 0.3462, 0.6595, 0.9634], ["O", 0.3163, 0.6709, 0.6282], ["O", 0.317, 0.6286, 0.681], ["Sc", 0.5062, 0.1923, 0.9409], ["Sc", 0.5173, 0.3888, 0.8862], ["Sc", 0.7159, 0.0937, 0.6572], ["O", 0.4721, 0.167, 0.7191], ["Sc", 0.3856, 0.295, 0.7209], ["O", 0.0173, 0.5618, 0.684], ["Sc", 0.8135, 0.8215, 0.6548], ["O", 0.8281, 0.6761, 0.9115], ["O", 0.8535, 0.1697, 0.6258], ["Ba", 0.2182, 0.7339, 0.9271], ["O", 0.1778, 0.831, 0.8719], ["Ba", 0.7576, 0.3134, 0.7266], ["O", 0.3592, 0.1831, 0.9067], ["O", 0.8647, 0.8639, 0.8573], ["Ba", 0.3795, 0.5948, 0.7529], ["O", 0.7603, 0.3546, 0.8286], ["O", 0.5285, 0.4805, 0.7351], ["Sc", 0.3857, 0.8393, 0.6601], ["Ba", 0.1055, 0.1487, 0.6699], ["Sc", 0.7825, 0.554, 0.829], ["O", 0.496, 0.0245, 0.962], ["Sc", 0.8923, 0.3985, 0.873], ["O", 0.6563, 0.0599, 0.8072], ["Sc", 0.7081, 0.617, 0.7114], ["O", 0.9637, 0.4585, 0.9118], ["O", 0.877, 0.1959, 0.8616], ["O", 0.6696, 0.3438, 0.9651], ["O", 0.3365, 0.1691, 0.63], ["Sc", 0.5048, 0.6395, 0.9443], ["O", 0.7102, 0.7744, 0.7408], ["Sc", 0.8226, 0.7281, 0.7693], ["Sc", 0.8355, 0.4766, 0.6573], ["Sc", 0.3063, 0.0589, 0.8694], ["O", 0.839, 0.1764, 0.9638], ["Sc", 0.503, 0.3275, 0.6527], ["O", 0.6517, 0.8182, 0.6287], ["Sc", 0.6539, 0.728, 0.8798], ["O", 0.1593, 0.8398, 0.9641], ["O", 0.5034, 0.4917, 0.9663], ["O", 0.6677, 0.3359, 0.6277], ["Sc", 0.2354, 0.9268, 0.7832], ["O", 0.6594, 0.3555, 0.9074], ["O", 0.4648, 0.0194, 0.8536], ["O", 0.1644, 0.3221, 0.9641], ["O", 0.9208, 0.6017, 0.8616], ["O", 0.1668, 0.3635, 0.6311], ["O", 0.2824, 0.8038, 0.8106], ["O", 0.9902, 0.7528, 0.8091], ["Sc", 0.1391, 0.5149, 0.6558], ["O", 0.3579, 0.4248, 0.8037], ["Sc", 0.8589, 0.8422, 0.9399], ["O", 0.9982, 0.5107, 0.6265], ["Sc", 0.9751, 0.7939, 0.8825], ["O", 0.5094, 0.9992, 0.6295], ["O", 0.0423, 0.9677, 0.9092], ["Sc", 0.9991, 0.3267, 0.9424], ["O", 0.4066, 0.1244, 0.7949], ["O", 0.9816, 0.9709, 0.6286], ["O", 0.378, 0.37, 0.6798], ["O", 0.8345, 0.6661, 0.9656], ["Sc", 0.8178, 0.5042, 0.937], ["Sc", 0.9071, 0.2734, 0.821], ["O", 0.5224, 0.8915, 0.7421], ["Sc", 0.114, 0.6853, 0.8372], ["O", 0.0477, 0.4726, 0.8396], ["Sc", 0.4849, 0.8703, 0.8279], ["O", 0.7975, 0.2827, 0.6757], ["O", 0.0511, 0.2185, 0.9129], ["O", 0.1556, 0.0792, 0.8449], ["O", 0.6712, 0.4559, 0.6819], ["O", 0.3375, 0.1756, 0.9647], ["O", 0.0078, 0.0072, 0.965], ["Sc", 0.6784, 0.9419, 0.7738], ["O", 0.82, 0.0764, 0.7407], ["Sc", 0.4013, 0.9584, 0.7191], ["Sc", 0.9215, 0.0601, 0.8862], ["O", 0.5283, 0.7587, 0.7955], ["O", 0.6748, 0.8126, 0.9642], ["O", 0.8751, 0.6276, 0.7379]]}, "definitions": "The barrier for holes is the channel's valence edge less the insulator's, and that for electrons is the insulator's conduction edge less the channel's. By our own rule, the glass's valence edge passes over one filled level for every 20 anions, which in oxides usually puts it 0.2 to 0.7 eV under the highest, and with nitrogen can put it further. Its conduction edge passes over up to as many empty levels that are spread over fewer than ten atoms.", "run_times": ["r²SCAN and HSE06 on the channel's crystal (8 atoms): 8 s on 16 vCPUs (Intel Xeon).", "melt, quench and vibrations of the glass with PET-MAD, 6 runs (103 atoms): 1,893 to 2,039 s each on 4 vCPUs (AMD EPYC).", "r²SCAN relaxation of the glass in the DFT code, 6 runs (103 atoms): 103 to 408 s each on 16 vCPUs (AMD EPYC).", "levels of the glass in the DFT code, once with HSE06 and twice with dielectric-dependent PBE0, 6 runs (103 atoms): 281 to 485 s each on 16 vCPUs (AMD EPYC).", "melt and quench of the insulator on the channel with PET-MAD, 10 runs (278 atoms): 634 to 1,672 s each on 16 vCPUs (AMD EPYC, Intel Xeon).", "r²SCAN relaxation of the stack in the DFT code, 10 runs (374 atoms): 178 to 445 s each on 16 vCPUs (AMD EPYC, Intel Xeon)."]}